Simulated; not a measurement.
{"formula": "Sr2RhCu6Zn", "space_group": "C2/m", "property": "orbital make-up of the electronic states", "method": {"name": "r²SCAN, with Löwdin's projections of the states", "program": "our DFT code", "known_error": "In our tests on 61 crystals, our DFT code and VASP agreed within 0.05 eV on a centre and 1 point on a share nine times in ten, but another choice of orbitals often changes a share by 10 to 60% of itself, and typically moves a centre by 0.1 eV, or by 0.3 for an early metal's d and 0.7 for a metal's p."}, "notes": ["Our DFT code projects the states on free atoms' orbitals, made orthogonal by Löwdin's method, and our own script averages over energy, so counts and shares are approximate.", "A shell's centre is the mean energy of the middle 80% of its filled states, over all its element's atoms, and its marks are the means around their 10% and 90% points. Its count includes its share of the bonds, so a formally empty shell has one too.", "In our tests against measurement (in arXiv:1505.05245 and arXiv:2007.11150), r²SCAN put the d states of Zn and Cd 1.6 to 3.2 eV too high.", "Energies are from the Fermi level, and states are counted down to −12 eV, or −17 for Zn 3d. A shell may have gaps between its marks, so its centre is a mean and needn't be a level. Weight in a distant band can pull a mark far out, and the centre too.", "Densities of states are of both spins, and are converged to about 5%, except beside narrow peaks and in dips. Those at the Fermi level are averaged over about 0.1 eV, so beside a steep edge they take in its tail.", "The empty d shell of Sr is projected on for the shares, and not for the counts.", "The d shell of Sr is wide enough to take in part of the neighbours' states, so its weight at the Fermi level can be too high."], "caution": "Some of these results are doubtful; see the notes after them.", "structure": {"cell": {"a": 12.171, "b": 4.955, "c": 8.504, "beta": 133.69}, "sites": [["Sr", "4i", 0.2686, 0, 0.8221], ["Rh", "2a", 0, 0, 0], ["Cu", "4i", 0.2509, 0, 0.4107], ["Cu", "8j", 0.0309, 0.2477, 0.286], ["Zn", "2d", 0, 0.5, 0.5]], "relaxed_in": "r²SCAN", "starting_structure": "a calculated one from the Alexandria database"}, "values": {"filled_shells": {"Rh 4d": {"electrons_per_atom": 8.8, "centre_eV": -1.89, "lower_mark_eV": -3.9, "upper_mark_eV": -0.9}, "Cu 3d": {"electrons_per_atom": 9.8, "centre_eV": -3.1, "lower_mark_eV": -4.2, "upper_mark_eV": -2.1}, "Zn 3d": {"electrons_per_atom": 10.0, "centre_eV": -7.58, "lower_mark_eV": -7.8, "upper_mark_eV": -7.2}}, "states_at_the_fermi_level_per_eV_per_atom": 0.37, "mean_states_per_eV_per_atom_in_ranges_from_the_fermi_level": {"−1.5 to 0 eV": 0.65, "−0.3 to 0 eV": 0.31, "0 to 0.3 eV": 0.45, "0 to 1.5 eV": 0.44}, "shares_at_the_fermi_level_percent": {"Sr 4d": 18, "Rh 4d": 17, "Cu 3d": 15, "the rest": 51}, "states_at_the_fermi_level_per_eV_per_atom_of_its_element": {"Sr 4d": 0.33, "Rh 4d": 0.62, "Cu 3d": 0.091, "Zn 3d": 0.007}}, "ground_state": {"method": "r²SCAN", "program": "our DFT code", "energy_above_hull_meV_per_atom": 68, "magnetic_order": "none"}, "notes_on_the_results": {"notes": ["Within 1.5 eV of the Fermi level the density of states, per eV and atom and averaged over about 0.1 eV, is highest (1.58) at −1.25 eV. Within 1.5 eV of the Fermi level it is lowest (0.31) at −0.15 eV.", "The rest of the states lies in shells that aren't named, such as most elements' outer s, or in no orbital, as between the atoms. At the Fermi level it is so large that the named shells are a poor description. Most metals' empty p shells aren't projected on, so their neighbours' counts and shares take in part of that weight."]}, "run_times": {"this_property": ["Our DFT code, r²SCAN single point with density of states, 2 runs (10 atoms, 8×8×8 k-mesh, 15×15×15 k-mesh for the density of states): 59 s to 2.9 min each on 16 vCPUs.", "Of these, the runs added for the analysis of the shells (methods run: r²SCAN) used 16 vCPU-minutes.", "Of these, the runs added for the analysis of the Fermi level (methods run: r²SCAN) used 47 vCPU-minutes.", "A calculation may also rest on runs that weren't added for it."]}}